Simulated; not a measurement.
{"material": "A free film of non-polar orthorhombic (Pbcn) Hf0.5Zr0.5O2 with (011) faces, 3 layers of cations thick, at its crystal's own lattice, bare", "series": ["A free film of non-polar orthorhombic (Pbcn) Hf0.5Zr0.5O2 with (011) faces, at its crystal's own lattice, bare. What changes is the thickness.", "A free film of Hf0.5Zr0.5O2 with faces that come from the fluorite cube's {110}, 3 layers of cations thick, at its crystal's own lattice, bare. What changes is the phase and its face.", "A free film of a compound in the phase non-polar orthorhombic (Pbcn) with (011) faces, 3 layers of cations thick, at its crystal's own lattice, bare. What changes is the compound."], "method": "Plane-wave PAW DFT in VASP 6.6.1, with static nuclei and a 600 eV cutoff, on a neutral periodic film of Zr3Hf3O12 with 14 Å of vacuum and a dipole correction. It was cut from the crystal's r²SCAN+rVV10 structure (indexed on a cell of 4.949, 5.694 and 5.209 Å at 90.0°, 90.0° and 90.0°), with a face of 4.949 × 7.717 Å at 90.0°. Hf and Zr fill alternate planes, which cross the film. Energies are on a 2×1 k-mesh that is shifted off Γ. Levels are on a 2×2 one with Γ, which can miss a band's edge, and so are HSE06's energies, as differences from r²SCAN+rVV10's. One-shot HSE06 is HSE06's energy and levels on r²SCAN+rVV10's orbitals, without self-consistency. There is no vibrational energy, substrate or electrode. The learned potential PET-MAD, with an electrostatic term of ours, relaxed 948 arrangements of a face on 2 cuts between the layers of cations, with the inside held, and then 34 whole films. It also relaxed 5 starts made from the forms that like films take at another thickness or strain, in a smaller cell or in a like compound, or from its own with Hf and Zr exchanged. With steps from PET-MAD, r²SCAN+rVV10 relaxed 3 structures, and this is the lowest that keeps the phase. The others ended -0.89 and -1.77 eV from it. One that only DFT keeps may have little or no barrier against leaving its phase. No larger cell was searched, and no other phase unless this film or a like one fell into it. Every atom was free, with no symmetry. The other functionals' values are single points on that structure and on its crystal's. By our own marks, a film keeps its phase if at most a twentieth of its middle layers' bonds break, as few are new, and as vectors they lie within 0.35 Å of the crystal's on average. A bond that moves by over 1.2 Å counts as broken.", "known_errors": ["r²SCAN+rVV10's bare surface energies, as means over Wulff shapes, against 17 measured on oxides, nearly all by calorimetry on powders: 28% off on average (our mark is 25%), and 7 are too large in size; the changes between them are 79% off (mark 50%), and 37 of 49 go the right way. This missed our marks. The measurements disagree too: monoclinic ZrO2 has 3.45 J/m² by its heat of solution (Radha et al., 2009), and 1.93 by that of adsorbing water (Drazin and Castro, 2015).", "r²SCAN+rVV10's shifts of the outer atoms, against 18 from diffraction on TiO2, Al2O3, MgO and ZnO: 64% off on average (our mark is 40%), and 12 are too large in size; 16 of 18 have the right sign. This missed our marks.", "The crystals' ionisation energies in HSE06, one-shot or self-consistent, against 9 from photoemission on oxides and GaN: 7% off on average (our mark is 10%), and 3 are too large in size; the changes between them are 71% off (mark 50%), and 24 of 27 go the right way. This missed our marks.", "A search with twice the effort, from another seed, found a lower form, by over 0.02 J/m², in 0 of 40 bare films that keep their phase. The largest gain was 0.00 J/m², or 0% of their mean surface energy.", "The records give the forms so found, but a film with no such start may have missed as much.", "In PBEsol, Quantum ESPRESSO's energies for each area differ from VASP's by 1.1% on average, in 82 of our bare films.", "On average over the 306 of our bare Hf0.5Zr0.5O2 films that had both, one-shot HSE06 differs from self-consistent HSE06 by 0.2% in the energy for each area, +0.05 eV (+0.6%) in the ionisation energy and +0.13 eV (+2.4%) in the gap."], "doubts": ["Some of these results are doubtful; see the notes after them."], "thickness_at_the_crystal's_density_nm": 0.58, "r²SCAN+rVV10_phase": "Of the 18 bonds that its middle has as cut, it has broken 0, and it has made 0 new. As vectors they lie 0.34 Å from the crystal's. The coordination there is 5.3. So it keeps its phase. It is only metastable, as another film that was found lies 1.77 eV a cell (295 meV per cation) lower in r²SCAN+rVV10, at the same lattice. Of the 18 bonds that that one's middle has as cut, it has broken 0, and it has made 2 new. As vectors they lie 0.47 Å from the crystal's. The coordination there is 5.4. So it has left its phase, as it was cut.", "energies": {"about": "The film's energy over that of its crystal, for the area of its two faces, so it's their mean.", "surface_energy_J_per_m2": {"r²SCAN+rVV10": 2.08, "r²SCAN": 1.866, "PBEsol": 1.719, "LDA": 1.953, "one-shot HSE06": 1.733, "HSE06": 1.728, "spread_as_percent_of_the_main_value": 17}, "the_compound's_usual_phase": "monoclinic (P2₁/c)", "the_film's_energy_over_that_phase's_crystal_meV_per_cation": {"r²SCAN+rVV10": 1784.8, "r²SCAN": 1590.0, "PBEsol": 1512.4, "LDA": 1746.6, "one-shot HSE06": 1459.2, "HSE06": 1457.0}, "its_own_crystal's_part_of_that_meV_per_cation": {"r²SCAN+rVV10": 131.9, "r²SCAN": 107.4, "PBEsol": 146.2, "LDA": 194.4, "one-shot HSE06": 82.2, "HSE06": 84.1}}, "r²SCAN+rVV10_stress": {"about": "The film's stress beyond its crystal's, as the mean of its two faces. It's positive where a face would shrink, and x is along the cell's first axis.", "surface_stress_N_per_m": {"xx": 0.19, "yy": -0.07, "xy": -0.22}}, "levels_eV": {"the_top's_vacuum_over_the_bottom's": {"r²SCAN+rVV10": 0.44, "r²SCAN": 0.44, "PBEsol": 0.41, "LDA": 0.41, "HSE06": 0.45}, "about_the_edges": "Against the vacuum beside each face. The film's own edges are its last filled and first empty levels, wherever in the film they lie. The crystal's edges are those of the bulk, placed by the mean potential at the middle layers' cations, so they leave out surface states and confinement.", "the_film's_own_edges": {"r²SCAN+rVV10": {"top": {"ionisation_energy": 7.02, "electron_affinity": 3.12}, "bottom": {"ionisation_energy": 6.59, "electron_affinity": 2.69}, "gap": 3.9}, "one-shot HSE06": {"top": {"ionisation_energy": 7.8, "electron_affinity": 2.85}, "bottom": {"ionisation_energy": 7.37, "electron_affinity": 2.42}, "gap": 4.95}, "HSE06": {"top": {"ionisation_energy": 7.76, "electron_affinity": 2.93}, "bottom": {"ionisation_energy": 7.31, "electron_affinity": 2.48}, "gap": 4.83}}, "the_crystal's_edges": {"r²SCAN+rVV10": {"top": {"ionisation_energy": 7.13, "electron_affinity": 1.94}, "bottom": {"ionisation_energy": 6.7, "electron_affinity": 1.5}, "gap": 5.19}, "one-shot HSE06": {"top": {"ionisation_energy": 7.89, "electron_affinity": 1.48}, "bottom": {"ionisation_energy": 7.46, "electron_affinity": 1.05}, "gap": 6.41}, "HSE06": {"top": {"ionisation_energy": 7.87, "electron_affinity": 1.56}, "bottom": {"ionisation_energy": 7.42, "electron_affinity": 1.11}, "gap": 6.31}}}, "r²SCAN+rVV10_structure": {"about": "Coordinations are Hoppe's effective ones, with their weighted bond lengths. An anion's charge is Bader's, with its hydrogens'. A face's anions are those down to 1.2 Å under its outer layer of cations. As cut, each layer has cations at more than one height, and the spacings are between the layers' mean heights, not between single planes.", "space_group_within_0.05_A": "P1", "its_cut_leaves_two_like_faces": true, "the_crystal": {"coordination": 5.8, "bond_A": 2.089, "bader_charge_e": 2.68, "anions": ["8 O on 3 cations at 2.10 Å, -1.34 e"]}, "layers_of_cations_from_the_top": {"coordination": [4.3, 5.3, 4.3], "bond_A": [1.999, 2.072, 1.997], "bader_charge_e": [2.55, 2.62, 2.51]}, "spacings_between_them_A": [1.763], "their_changes_from_the_crystal's_percent": [-8.3, -8.2], "each_face's_anions_and_any_foreign_ones_inside": {"top": ["3 O on 2 cations at 1.98 Å, -1.26 e", "2 O on 3 cations at 2.13 Å, -1.31 e"], "bottom": ["3 O on 2 cations at 1.98 Å, -1.24 e", "2 O on 3 cations at 2.11 Å, -1.32 e"]}, "cell_A": [[4.949, 0.0, 0.0], [0.0, 7.717, 0.0], [0.0, 0.0, 19.7]], "fractional_positions": {"O": "0.7170 0.8797 0.6447; 0.2651 0.5217 0.6285; 0.6597 0.2430 0.6044; 0.2209 0.8399 0.5560; 0.7871 0.6189 0.5419; 0.2675 0.2034 0.5181; 0.7764 0.9679 0.4868; 0.7382 0.3362 0.4720; 0.3115 0.5330 0.4539; 0.2122 0.9371 0.4102; 0.8139 0.6528 0.3822; 0.9078 0.2718 0.3553", "Hf": "0.9940 0.7063 0.6174; 0.4743 0.4229 0.5514; 0.0134 0.1479 0.4426", "Zr": "0.5497 0.0167 0.5698; 0.0501 0.7428 0.4569; 0.6280 0.4396 0.3867"}}, "notes_on_the_results": {"doubts": ["Any faces with which it leaves its phase are passed over, so its faces needn't be those that it has at other thicknesses.", "No barrier towards the lower film was calculated, so this one may only rest on a shoulder on the way there."]}, "run_times": ["a crystal's r²SCAN+rVV10 relaxation in VASP, with steps from PET-MAD, 5 runs (12 to 24 atoms): 246 to 776 s each on 16 vCPUs (AMD EPYC, Intel Xeon).", "a search of the faces with the learned potential PET-MAD, 2 runs (18 atoms): 170 to 317 s each on 16 vCPUs (Intel Xeon).", "a film's r²SCAN+rVV10 relaxation in VASP, with steps from PET-MAD, 3 runs (18 atoms): 274 to 441 s each on 8 vCPUs (Intel Xeon).", "relaxations with the learned potential PET-MAD, 3 runs (18 atoms): 24 to 33 s each on 8 vCPUs (AMD EPYC, Intel Xeon).", "a film's single points in VASP, in r²SCAN+rVV10, r²SCAN, PBEsol and the LDA, with Bader's charges by critic2 (18 atoms): 299 s on 8 vCPUs (AMD EPYC).", "a film's one-shot HSE06 single point in VASP, after one in r²SCAN+rVV10 (18 atoms): 204 s on 16 vCPUs (Intel Xeon).", "a film's HSE06 single point in VASP, after one in r²SCAN+rVV10 (18 atoms): 1,446 s on 16 vCPUs (AMD EPYC).", "a crystal's single points in VASP, in r²SCAN+rVV10, r²SCAN, PBEsol and the LDA, with Bader's charges by critic2 (12 atoms): 188 s on 8 vCPUs (AMD EPYC).", "a crystal's one-shot HSE06 single point in VASP, after one in r²SCAN+rVV10, 3 runs (12 atoms): 189 to 210 s each on 8 vCPUs (AMD EPYC).", "a crystal's HSE06 single point in VASP, after one in r²SCAN+rVV10 (12 atoms): 634 s on 16 vCPUs (Intel Xeon).", "a crystal's single points in VASP, in r²SCAN+rVV10, r²SCAN, PBEsol and the LDA, with Bader's charges by critic2, 2 runs (12 atoms): 199 to 322 s each on 16 vCPUs (AMD EPYC, Intel Xeon).", "a crystal's HSE06 single point in VASP, after one in r²SCAN+rVV10, 2 runs (12 atoms): 631 to 929 s each on 32 vCPUs (AMD EPYC, Intel Xeon)."]}